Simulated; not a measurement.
{"fragment": "Al(Me-amd)Cl", "formula": "AlC4H9N2Cl", "abbreviations": {"Me-amd": "N,N'-dimethylacetamidinate, C4H9N2"}, "face": "θ-CuAl₂(001)", "about": "Part of a network of reactions for the thermal atomic layer deposition of CuAl2 on itself. The slab was cut from the crystal at rev-vdW-DF2's lattice (a = 6.044, c = 4.870 Å), and is 7.1 Å thick, with its lowest 55% of atoms held and Al outermost. In rev-vdW-DF2 it had the lowest surface energy of 29 endings of 9 low-index faces that aren't polar, each in its smallest cell, at chemical potentials midway between those of the film's equilibria with its two neighbouring solids. In rev-vdW-DF2's tests of this slab with Cl, CO and an adatom, a finer k-mesh than the energies' moved an energy of adsorption by up to 0.07 eV (5.8%), a wider cell (where the site was the same) by 0.02 eV (1.8%), and more held layers by 0.10 eV (8.0%), where the percentages are of those energies' mean size. The film is taken to be this form of the crystal, though it may grow in another, or be amorphous.", "method": "Plane-wave PAW DFT. rev-vdW-DF2 made the structures and vibrations, from starts that learned potentials proposed, and r²SCAN+rVV10, optB88-vdW and RPBE are single points on those structures. optB88-vdW is close kin to rev-vdW-DF2, so their agreement shows little, and RPBE has no dispersion, so it binds large fragments too weakly. A star marks what is adsorbed. Each fragment is alone in its cell on a clean face, where a film that grows is crowded and rough. Energies are electronic, with no zero-point energy unless they say so. The slab is Al64Cu24, with its lowest 48 atoms held, in a cell of 1.46 nm² by 25 Å, with a dipole correction. Its k-mesh is 3×3 for structures and 3×3 for energies, which are extrapolated from a Gaussian smearing of 0.2 eV. Each energy had a search for lower electronic states. rev-vdW-DF2's also tested for a magnet, and the other methods have spin only where it found one. Free molecules and solids were relaxed in rev-vdW-DF2 too, in cells and meshes of their own, and each method has one cutoff for them and the slab. Atoms count as bonded within 1.22 times the sum of their covalent radii plus 0.1 Å, and hollows of different stacking aren't told apart. Wavenumbers are with the slab held still, so by the reduced mass the stretch of a bond to one of its atoms is too low, by up to about half where that atom is much the lighter.", "search": "The learned potential PET-MAD relaxed 112 starts, which were made by docking it at random sites. It then tried 96 changes to the lowest. Another learned potential relaxed 144 more starts. DFT relaxed 5 of the proposed structures.", "known_errors": ["Against 9 binding energies of H, O and small molecules on Ru, Rh and Ir, derived from measurements, the mean absolute error was 0.33 eV (29% of the mean size) in rev-vdW-DF2, 0.49 (43%) in r²SCAN+rVV10, 0.33 (29%) in optB88-vdW and 0.29 (25%) in RPBE. In rev-vdW-DF2, all of them were too strong. RPBE's error is mostly that of NH₃ and two alkanes, which it binds too weakly or not at all. In rev-vdW-DF2, 7 differences between them of over 0.2 eV (0.61 on average) were 25% off, and 100% had the right sign. So rev-vdW-DF2 missed our pass mark (0.2 eV and 25%, with differences under 50% off and 85% right in sign). Trends between faces are barely tested. No measured case had a halogen, a precursor or a large ligand, or was on Mo or a compound.", "In all 26 whole reactions that were checked against tabulated enthalpies (of metal halides, carbonyls and RuO₄), all four methods put the way from the gaseous precursor to the film too far uphill, by a mean 1.6 to 1.9 eV a molecule (47% to 57% of the mean size). Their spread doesn't show this error, and how it's shared among the steps is unknown.", "A random 75 early fragments were searched again, about three times as hard and from another seed. In rev-vdW-DF2 that found a state over 0.1 eV lower (3% of a mean formation energy) in 6 of them, by at most 0.8 eV. The larger ones among them had had about 50 to 65 starts on PET-MAD, where later ones have 112."], "first_starts_that_became_something_else_on_PET-MAD": {"Al(Me-amd)* + Cl*": 4}, "formation_energy_eV": {"reaction": "Al(solid) + 4 CH4(g) + 2 NH3(g) + HCl(g) → Al(Me-amd)Cl* + 7 H2(g)", "rev-vdW-DF2": 0.66, "r²SCAN+rVV10": 1.15, "optB88-vdW": 0.24, "RPBE": 3.02, "range": "2.78 eV, 219% of their mean size (0.91 eV without RPBE)", "signs": "agree"}, "in_rev-vdW-DF2": {"bonded": "Al to 3 Al; N to 1 Al (×2); C to 1 Al", "bonds_to_the_slab_Å": {"Al1–Al(s)": [2.58, 3.02, 3.03], "N6–Al(s)": [1.97], "C7–Al(s)": [2.11], "N12–Al(s)": [1.97]}, "own_bonds_Å": {"Al1–N6": 1.97, "C2–N6": 1.48, "Al1–C7": 2.54, "N6–C7": 1.54, "C7–C8": 1.52, "Al1–N12": 1.97, "C7–N12": 1.54, "N12–C13": 1.48, "Al1–Cl17": 2.15}, "bader_charge_e": "not given, as its basins were doubtful", "work_function_eV": {"clean": 4.06, "with_it": 4.18}, "largest_move_of_a_slab_atom_Å": 0.49, "poses_and_their_eV_above_it_on_the_structures_mesh": [["Al to 3 Al; N to 1 Al (×2); C to 1 Al", 0.0], ["Al to 2 Al; N to 1 Al (×2); C to 1 Al", 0.06], ["Al to 4 Al and 1 Cu; N to 1 Al (×2); C to 1 Al", 0.13]], "structure_Å": "Al1 0.00 0.00 2.44; C2 2.95 0.35 2.87; H3 2.81 0.11 3.94; H4 3.96 0.03 2.56; H5 2.91 1.45 2.77; N6 1.90 -0.25 2.03; C7 1.78 -1.78 2.07; C8 2.38 -2.38 3.33; H9 2.22 -3.46 3.34; H10 1.96 -1.95 4.26; H11 3.47 -2.22 3.34; N12 0.25 -1.90 2.03; C13 -0.35 -2.96 2.87; H14 -0.11 -2.81 3.94; H15 -0.02 -3.96 2.56; H16 -1.44 -2.91 2.77; Cl17 -0.31 0.31 4.55; Al(s) -1.10 1.10 0.39; Al(s) -0.30 -1.93 0.13; Al(s) 1.93 0.30 0.13; Al(s) 2.66 -2.66 0.36"}, "run_times": ["a search for a fragment's poses with the learned potential PET-MAD (105 atoms): 1,103 s on 16 vCPUs (AMD EPYC).", "relaxations with a learned potential, and not DFT (105 atoms): 28 s on one shared H100.", "rev-vdW-DF2 relaxation of a slab, 6 runs (88 to 105 atoms): 45 to 453 s each on 16 vCPUs (AMD EPYC).", "rev-vdW-DF2 single point on a slab, with a search for lower electronic states, 4 runs (88 to 105 atoms): 29 to 497 s each on 16 vCPUs (AMD EPYC).", "r²SCAN+rVV10 single point on a slab, with a search for lower electronic states, 2 runs (88 to 105 atoms): 112 to 207 s each on 16 vCPUs (AMD EPYC).", "optB88-vdW single point on a slab, with a search for lower electronic states, 2 runs (88 to 105 atoms): 32 to 93 s each on 16 vCPUs (AMD EPYC).", "RPBE single point on a slab, with a search for lower electronic states, 2 runs (88 to 105 atoms): 34 to 49 s each on 16 vCPUs (AMD EPYC).", "rev-vdW-DF2 force constants of an adsorbate by finite differences in the DFT code, 3 runs (105 atoms): 909 to 1,319 s each on 16 vCPUs (AMD EPYC)."]}